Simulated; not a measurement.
{"formula": "C6H20N2S6", "space_group": "P2/c", "property": "spin–orbit splittings at the band edges", "method": {"name": "r²SCAN with spin–orbit coupling", "program": "dft", "known_error": "In our tests on 11 semiconductors with no atom heavier than tellurium, r²SCAN's split-off energies were typically 5% under the measured ones (in Carrier and Wei, arXiv:cond-mat/0403409), while its gaps are usually too narrow, and its spin splittings have had only one test against measurement (Sakano et al., arXiv:1205.3005)."}, "notes": ["The bands, and so the gap, were made self-consistent with spin–orbit coupling, with no atom moved.", "The crystal has an inversion, which with time reversal keeps every level twofold, so no band's spins are split.", "Coordinates of k are in the reciprocal axes of the conventional cell.", "The remaining notes are on the crystal's structure and ground state.", "In a crystal of molecules, the gap in r²SCAN+rVV10 was typically 35 to 45% narrower than by G₀W₀ in our tests."], "structure": {"cell": {"a": 10.18, "b": 5.584, "c": 13.137, "beta": 97.96}, "sites": [["C", "4g", 0.0907, 0.1178, 0.389], ["C", "4g", 0.1961, 0.2477, 0.9662], ["C", "4g", 0.3239, 0.0359, 0.3759], ["H", "4g", -0.0064, 0.0329, 0.3817], ["H", "4g", 0.0977, 0.3251, 0.9646], ["H", "4g", 0.095, 0.2463, 0.3271], ["H", "4g", 0.1135, 0.207, 0.4633], ["H", "4g", 0.1643, 0.1693, 0.8122], ["H", "4g", 0.2269, 0.1581, 0.0393], ["H", "4g", 0.2674, 0.3867, 0.9541], ["H", "4g", 0.3158, 0.1515, 0.3086], ["H", "4g", 0.3532, 0.1393, 0.4457], ["H", "4g", 0.3945, 0.1073, 0.8685], ["N", "4g", 0.1917, 0.0712, 0.8815], ["S", "4g", 0.1412, 0.3892, 0.6829], ["S", "4g", 0.3202, 0.2832, 0.6441], ["S", "4g", 0.4586, 0.4515, 0.1713]], "relaxed_in": "r²SCAN+rVV10", "starting_structure": "a calculated one from the Materials Project"}, "values": {"r²SCAN_gap_without_the_coupling_eV": 2.07, "r²SCAN_gap_with_the_coupling_eV": 2.07, "valence_top_at": "zone-boundary point k = (0, 0.5, 0)", "conduction_bottom_at": "zone-boundary point k = (0.5, 0.5, 0)", "valence_spin_splitting_meV": 0, "valence_spin_splitting_coefficient_α_eV_Å": 0, "conduction_spin_splitting_meV": 0, "conduction_spin_splitting_coefficient_α_eV_Å": 0}, "ground_state": {"method": "r²SCAN+rVV10", "program": "dft", "energy_above_hull_meV_per_atom": 81, "magnetic_order": "none"}, "notes_on_the_results": {"notes": ["Without the coupling, neither edge is a threefold level that lies clear of the other bands, so no split-off energy is given."]}, "run_times": {"this_property": ["r²SCAN single point, 2 runs (68 atoms): 10 s (16 k-points) and 21 s (60 k-points) on 16 vCPUs.", "r²SCAN single point with band energies, 2 runs (68 atoms, 16 k-points): 9 s (bands at 21 k-points) and 17 s (bands at 44 k-points) on 16 vCPUs.", "r²SCAN+SOC single point with band energies (68 atoms, 16 k-points, with a search for the band edges over many further k-points): 38 s on 16 vCPUs (Intel Xeon).", "Together these used 25 vCPU-minutes."]}}